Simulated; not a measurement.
{"series": "Selective deposition: BuCCH [1-hexyne] on each surface", "what_changes": "the surface", "about": "These values are gathered from the members' own records, and the series may have further members that aren't given here. A pair of members is compared in the methods that have both. The methods disagree on it if two put it in opposite orders, each by more than any stated margin, and it's otherwise too close to tell if one is within that margin. Signs are counted likewise. A percentage is null where the mean size is within the margin. Agreement between methods doesn't show that they're right.", "quantities": [{"quantity": "the whole molecule's adsorption energy, in eV", "methods_and_checks": ["Plane-wave PAW DFT on slabs in the DFT code. Learned potentials proposed the structures, r²SCAN+rVV10 converged them, and any other method is a single point on those. Energies have no zero-point terms. The fastest of the searched reactions is taken for each member, by transition-state theory at 250 °C and 10 Pa, so its sort can change along the series. No rate can exceed the gas's collisions with a site. A star marks what is bound to the surface, and an amorphous face is one small patch, whose sites may not be typical. A product can fall back until its by-product leaves, or until a further step uses it up, which is assumed to take a second. An H atom that splits off an arriving molecule on a metal is assumed not to return. This method's transition states missed our check against measurements: r²SCAN+rVV10 put 18 of 19, mostly of small molecules on silicon and metals, lower against the gas than experiments do, and was off by 0.38 eV on average (76% of their mean size, or 3.7 decades in a rate at 250 °C), and rev-vdW-DF2 by 0.30 eV (59%). A second check judged r²SCAN+rVV10's mean errors by pass marks that we fixed beforehand. Its measurements are mostly of small molecules, and its desorptions mostly of weakly bound ones, near 200 K. The 55 free-energy barriers to desorption from metals were 22% off, mostly too high, which passes, but is no better than guessing one value for all (rev-vdW-DF2 was 30% off, mostly too low, and misses). Without Au and Ag r²SCAN+rVV10's error is 32%, which would miss. The 31 on bare oxides and graphite were 18% off, which passes (rev-vdW-DF2 was 29% off, and misses). The 20 prefactors of desorption were 1.5 decades off, mostly too high, which only just passes, but is no better than guessing one value for all. The 16 free-energy barriers to a first reaction on metals were 26% off, mostly too low, which misses (rev-vdW-DF2 was 26% off, mostly too low, and misses). The 14 free-energy barriers to a layer's decomposition on metals were 51% off, mostly too high, which misses, and is no better than guessing one value for all (rev-vdW-DF2 was 50% off, and misses). The worst was four times too high, in a perfect layer that left its fragments no free site, and 3 more layers gave no value. The 10 chances that a precursor reacts at a collision were 4.2 decades off, too high in 8, which misses, and is no better than guessing one value for all (rev-vdW-DF2 was 4.0 decades off, too high in 8, and misses). About half of those references are our estimates from the dose that saturates a face, whereas the calculation is for its best site. The 12 chances that H₂ or CH₄ reacts at a collision with a metal were 1.6 decades off, too high in 12, which passes (rev-vdW-DF2 was 1.0 decades off, too high in 10, and passes). The 43 full layers' densities were 27% off, which misses. On metals the outcome was right for 42 of 43 molecules that react on heating, and 18 of 27 that leave whole, which misses. Another 5 of its slowest cases hadn't ended. No rate was checked for a precursor of Mo, Ru or Hf, on a native oxide, or for any precursor on a layer. These are calculated steps on ideal slabs, and no forecast of whether or where a film grows, even where the methods agree. A rule that we built on such steps called 22 of 50 published cases of selective deposition rightly (44%), where always saying “no selectivity” gets 25."], "members": [{"member": "amorphous Al₂O₃ with 7.2 OH per nm²", "note": "One of the face's protons moved to, or well towards, another atom under the bound molecule. The binding includes that, and no barrier to it was searched for.", "r²SCAN+rVV10": -0.87, "rev-vdW-DF2": -0.75, "optB88-vdW": -0.98, "HSE06-D3(BJ)": -0.97, "ωB97M-V": -0.93}, {"member": "amorphous SiO₂ with 4.1 OH per nm²", "r²SCAN+rVV10": -0.96, "rev-vdW-DF2": -0.89, "optB88-vdW": -1.14, "ωB97M-V": -0.97}, {"member": "amorphous Si₃N₄ with 4.3 NH₂ and 4.3 NH per nm²", "r²SCAN+rVV10": -0.79, "rev-vdW-DF2": -0.71, "optB88-vdW": -0.87, "HSE06-D3(BJ)": -0.87, "ωB97M-V": -0.83}, {"member": "bare Cu(111)", "r²SCAN+rVV10": -2.04, "rev-vdW-DF2": -1.55, "optB88-vdW": -1.49}, {"member": "bare Mo(110)", "r²SCAN+rVV10": -4.65, "rev-vdW-DF2": -4.26, "optB88-vdW": -4.13}, {"member": "bare Ru(0001)", "r²SCAN+rVV10": -3.71, "rev-vdW-DF2": -3.35, "optB88-vdW": -3.19}, {"member": "bare TiN(100)", "r²SCAN+rVV10": -1.17, "rev-vdW-DF2": -0.79, "optB88-vdW": -1.0}, {"member": "bare W(110)", "r²SCAN+rVV10": -5.16, "rev-vdW-DF2": -4.61, "optB88-vdW": -4.44}, {"member": "methylated amorphous SiO₂ (a model of SiOCH), with 2.8 Si–CH₃ and 1.4 OH per nm²", "r²SCAN+rVV10": -0.77, "rev-vdW-DF2": -0.73, "optB88-vdW": -0.98, "HSE06-D3(BJ)": -0.86, "ωB97M-V": -0.82}]}, {"quantity": "the energy of the fastest reaction's top, from the reactants, in eV", "methods_and_checks": ["Plane-wave PAW DFT on slabs in the DFT code. Learned potentials proposed the structures, r²SCAN+rVV10 converged them, and any other method is a single point on those. Energies have no zero-point terms. The fastest of the searched reactions is taken for each member, by transition-state theory at 250 °C and 10 Pa, so its sort can change along the series. No rate can exceed the gas's collisions with a site. A star marks what is bound to the surface, and an amorphous face is one small patch, whose sites may not be typical. A product can fall back until its by-product leaves, or until a further step uses it up, which is assumed to take a second. An H atom that splits off an arriving molecule on a metal is assumed not to return. This method's transition states missed our check against measurements: r²SCAN+rVV10 put 18 of 19, mostly of small molecules on silicon and metals, lower against the gas than experiments do, and was off by 0.38 eV on average (76% of their mean size, or 3.7 decades in a rate at 250 °C), and rev-vdW-DF2 by 0.30 eV (59%). A second check judged r²SCAN+rVV10's mean errors by pass marks that we fixed beforehand. Its measurements are mostly of small molecules, and its desorptions mostly of weakly bound ones, near 200 K. The 55 free-energy barriers to desorption from metals were 22% off, mostly too high, which passes, but is no better than guessing one value for all (rev-vdW-DF2 was 30% off, mostly too low, and misses). Without Au and Ag r²SCAN+rVV10's error is 32%, which would miss. The 31 on bare oxides and graphite were 18% off, which passes (rev-vdW-DF2 was 29% off, and misses). The 20 prefactors of desorption were 1.5 decades off, mostly too high, which only just passes, but is no better than guessing one value for all. The 16 free-energy barriers to a first reaction on metals were 26% off, mostly too low, which misses (rev-vdW-DF2 was 26% off, mostly too low, and misses). The 14 free-energy barriers to a layer's decomposition on metals were 51% off, mostly too high, which misses, and is no better than guessing one value for all (rev-vdW-DF2 was 50% off, and misses). The worst was four times too high, in a perfect layer that left its fragments no free site, and 3 more layers gave no value. The 10 chances that a precursor reacts at a collision were 4.2 decades off, too high in 8, which misses, and is no better than guessing one value for all (rev-vdW-DF2 was 4.0 decades off, too high in 8, and misses). About half of those references are our estimates from the dose that saturates a face, whereas the calculation is for its best site. The 12 chances that H₂ or CH₄ reacts at a collision with a metal were 1.6 decades off, too high in 12, which passes (rev-vdW-DF2 was 1.0 decades off, too high in 10, and passes). The 43 full layers' densities were 27% off, which misses. On metals the outcome was right for 42 of 43 molecules that react on heating, and 18 of 27 that leave whole, which misses. Another 5 of its slowest cases hadn't ended. No rate was checked for a precursor of Mo, Ru or Hf, on a native oxide, or for any precursor on a layer. These are calculated steps on ideal slabs, and no forecast of whether or where a film grows, even where the methods agree. A rule that we built on such steps called 22 of 50 published cases of selective deposition rightly (44%), where always saying “no selectivity” gets 25."], "members": [{"member": "amorphous Al₂O₃ with 7.2 OH per nm²", "note": "O–H* + BuCCH → O–(BuCCH·H)*. Another reaction is quicker, but mostly turns back (OH* + BuCCH → C₆H₉* + H₂O). One of the face's protons moved to, or well towards, another atom under the bound molecule. The binding includes that, and no barrier to it was searched for.", "r²SCAN+rVV10": 0.53, "rev-vdW-DF2": 0.58, "optB88-vdW": 0.45, "HSE06-D3(BJ)": 0.58, "ωB97M-V": 0.78}, {"member": "amorphous SiO₂ with 4.1 OH per nm²", "note": "O–H* + BuCCH → O–(BuCCH·H)*.", "r²SCAN+rVV10": 0.55, "rev-vdW-DF2": 0.51, "optB88-vdW": 0.31, "HSE06-D3(BJ)": 0.72, "ωB97M-V": 0.89}, {"member": "amorphous Si₃N₄ with 4.3 NH₂ and 4.3 NH per nm²", "note": "BuCCH → C₆H₉* + H*, by C–H scission, opening one of the face's Si–N bonds.", "r²SCAN+rVV10": 0.82, "rev-vdW-DF2": 0.85, "optB88-vdW": 0.74, "HSE06-D3(BJ)": 0.67, "ωB97M-V": 0.79}, {"member": "bare Cu(111)", "note": "BuCCH → C₆H₉* + H*, by C–H scission.", "r²SCAN+rVV10": -0.44, "rev-vdW-DF2": 0.03, "optB88-vdW": 0.11}, {"member": "bare Mo(110)", "note": "BuCCH → C₆H₉* + H*, by C–H scission.", "r²SCAN+rVV10": -3.54, "rev-vdW-DF2": -3.19, "optB88-vdW": -3.02}, {"member": "bare Ru(0001)", "note": "BuCCH → C₆H₉* + H*, by C–H scission.", "r²SCAN+rVV10": -3.09, "rev-vdW-DF2": -2.69, "optB88-vdW": -2.5}, {"member": "bare TiN(100)", "note": "BuCCH → C₆H₉* + H*, by C–H scission, on the face's metal atoms.", "r²SCAN+rVV10": 0.0, "rev-vdW-DF2": 0.3, "optB88-vdW": 0.12}, {"member": "bare W(110)", "note": "BuCCH → C₆H₉* + H*, by C–H scission.", "r²SCAN+rVV10": -3.96, "rev-vdW-DF2": -3.48, "optB88-vdW": -3.29}, {"member": "methylated amorphous SiO₂ (a model of SiOCH), with 2.8 Si–CH₃ and 1.4 OH per nm²", "note": "O–H* + BuCCH → O–(BuCCH·H)*.", "r²SCAN+rVV10": 1.26, "rev-vdW-DF2": 1.17, "optB88-vdW": 0.95, "HSE06-D3(BJ)": 1.32, "ωB97M-V": 1.46}]}, {"quantity": "the fastest reaction's barrier from the bound molecule, in eV", "methods_and_checks": ["Plane-wave PAW DFT on slabs in the DFT code. Learned potentials proposed the structures, r²SCAN+rVV10 converged them, and any other method is a single point on those. Energies have no zero-point terms. The fastest of the searched reactions is taken for each member, by transition-state theory at 250 °C and 10 Pa, so its sort can change along the series. No rate can exceed the gas's collisions with a site. A star marks what is bound to the surface, and an amorphous face is one small patch, whose sites may not be typical. A product can fall back until its by-product leaves, or until a further step uses it up, which is assumed to take a second. An H atom that splits off an arriving molecule on a metal is assumed not to return. This method's transition states missed our check against measurements: r²SCAN+rVV10 put 18 of 19, mostly of small molecules on silicon and metals, lower against the gas than experiments do, and was off by 0.38 eV on average (76% of their mean size, or 3.7 decades in a rate at 250 °C), and rev-vdW-DF2 by 0.30 eV (59%). A second check judged r²SCAN+rVV10's mean errors by pass marks that we fixed beforehand. Its measurements are mostly of small molecules, and its desorptions mostly of weakly bound ones, near 200 K. The 55 free-energy barriers to desorption from metals were 22% off, mostly too high, which passes, but is no better than guessing one value for all (rev-vdW-DF2 was 30% off, mostly too low, and misses). Without Au and Ag r²SCAN+rVV10's error is 32%, which would miss. The 31 on bare oxides and graphite were 18% off, which passes (rev-vdW-DF2 was 29% off, and misses). The 20 prefactors of desorption were 1.5 decades off, mostly too high, which only just passes, but is no better than guessing one value for all. The 16 free-energy barriers to a first reaction on metals were 26% off, mostly too low, which misses (rev-vdW-DF2 was 26% off, mostly too low, and misses). The 14 free-energy barriers to a layer's decomposition on metals were 51% off, mostly too high, which misses, and is no better than guessing one value for all (rev-vdW-DF2 was 50% off, and misses). The worst was four times too high, in a perfect layer that left its fragments no free site, and 3 more layers gave no value. The 10 chances that a precursor reacts at a collision were 4.2 decades off, too high in 8, which misses, and is no better than guessing one value for all (rev-vdW-DF2 was 4.0 decades off, too high in 8, and misses). About half of those references are our estimates from the dose that saturates a face, whereas the calculation is for its best site. The 12 chances that H₂ or CH₄ reacts at a collision with a metal were 1.6 decades off, too high in 12, which passes (rev-vdW-DF2 was 1.0 decades off, too high in 10, and passes). The 43 full layers' densities were 27% off, which misses. On metals the outcome was right for 42 of 43 molecules that react on heating, and 18 of 27 that leave whole, which misses. Another 5 of its slowest cases hadn't ended. No rate was checked for a precursor of Mo, Ru or Hf, on a native oxide, or for any precursor on a layer. These are calculated steps on ideal slabs, and no forecast of whether or where a film grows, even where the methods agree. A rule that we built on such steps called 22 of 50 published cases of selective deposition rightly (44%), where always saying “no selectivity” gets 25."], "members": [{"member": "amorphous Al₂O₃ with 7.2 OH per nm²", "note": "O–H* + BuCCH → O–(BuCCH·H)*. Another reaction is quicker, but mostly turns back (OH* + BuCCH → C₆H₉* + H₂O). One of the face's protons moved to, or well towards, another atom under the bound molecule. The binding includes that, and no barrier to it was searched for.", "r²SCAN+rVV10": 1.4, "rev-vdW-DF2": 1.33, "optB88-vdW": 1.43, "HSE06-D3(BJ)": 1.55, "ωB97M-V": 1.71}, {"member": "amorphous SiO₂ with 4.1 OH per nm²", "note": "O–H* + BuCCH → O–(BuCCH·H)*.", "r²SCAN+rVV10": 1.51, "rev-vdW-DF2": 1.4, "optB88-vdW": 1.45, "HSE06-D3(BJ)": 1.74, "ωB97M-V": 1.86}, {"member": "amorphous Si₃N₄ with 4.3 NH₂ and 4.3 NH per nm²", "note": "BuCCH → C₆H₉* + H*, by C–H scission, opening one of the face's Si–N bonds.", "r²SCAN+rVV10": 1.61, "rev-vdW-DF2": 1.56, "optB88-vdW": 1.61, "HSE06-D3(BJ)": 1.54, "ωB97M-V": 1.62}, {"member": "bare Cu(111)", "note": "BuCCH → C₆H₉* + H*, by C–H scission.", "r²SCAN+rVV10": 1.6, "rev-vdW-DF2": 1.58, "optB88-vdW": 1.6}, {"member": "bare Mo(110)", "note": "BuCCH → C₆H₉* + H*, by C–H scission.", "r²SCAN+rVV10": 1.11, "rev-vdW-DF2": 1.06, "optB88-vdW": 1.12}, {"member": "bare Ru(0001)", "note": "BuCCH → C₆H₉* + H*, by C–H scission.", "r²SCAN+rVV10": 0.62, "rev-vdW-DF2": 0.66, "optB88-vdW": 0.69}, {"member": "bare TiN(100)", "note": "BuCCH → C₆H₉* + H*, by C–H scission, on the face's metal atoms.", "r²SCAN+rVV10": 1.18, "rev-vdW-DF2": 1.08, "optB88-vdW": 1.12}, {"member": "bare W(110)", "note": "BuCCH → C₆H₉* + H*, by C–H scission.", "r²SCAN+rVV10": 1.2, "rev-vdW-DF2": 1.13, "optB88-vdW": 1.15}, {"member": "methylated amorphous SiO₂ (a model of SiOCH), with 2.8 Si–CH₃ and 1.4 OH per nm²", "note": "O–H* + BuCCH → O–(BuCCH·H)*.", "r²SCAN+rVV10": 2.03, "rev-vdW-DF2": 1.9, "optB88-vdW": 1.93, "HSE06-D3(BJ)": 2.19, "ωB97M-V": 2.28}]}, {"quantity": "the fastest reaction's effective free-energy barrier G at 250 °C and 10 Pa, in eV, such that its rate for a site is (kT/h) exp(−G/kT)", "methods_and_checks": ["Plane-wave PAW DFT on slabs in the DFT code. Learned potentials proposed the structures, r²SCAN+rVV10 converged them, and any other method is a single point on those. Energies have no zero-point terms. The fastest of the searched reactions is taken for each member, by transition-state theory at 250 °C and 10 Pa, so its sort can change along the series. No rate can exceed the gas's collisions with a site. A star marks what is bound to the surface, and an amorphous face is one small patch, whose sites may not be typical. A product can fall back until its by-product leaves, or until a further step uses it up, which is assumed to take a second. An H atom that splits off an arriving molecule on a metal is assumed not to return. This method's transition states missed our check against measurements: r²SCAN+rVV10 put 18 of 19, mostly of small molecules on silicon and metals, lower against the gas than experiments do, and was off by 0.38 eV on average (76% of their mean size, or 3.7 decades in a rate at 250 °C), and rev-vdW-DF2 by 0.30 eV (59%). A second check judged r²SCAN+rVV10's mean errors by pass marks that we fixed beforehand. Its measurements are mostly of small molecules, and its desorptions mostly of weakly bound ones, near 200 K. The 55 free-energy barriers to desorption from metals were 22% off, mostly too high, which passes, but is no better than guessing one value for all (rev-vdW-DF2 was 30% off, mostly too low, and misses). Without Au and Ag r²SCAN+rVV10's error is 32%, which would miss. The 31 on bare oxides and graphite were 18% off, which passes (rev-vdW-DF2 was 29% off, and misses). The 20 prefactors of desorption were 1.5 decades off, mostly too high, which only just passes, but is no better than guessing one value for all. The 16 free-energy barriers to a first reaction on metals were 26% off, mostly too low, which misses (rev-vdW-DF2 was 26% off, mostly too low, and misses). The 14 free-energy barriers to a layer's decomposition on metals were 51% off, mostly too high, which misses, and is no better than guessing one value for all (rev-vdW-DF2 was 50% off, and misses). The worst was four times too high, in a perfect layer that left its fragments no free site, and 3 more layers gave no value. The 10 chances that a precursor reacts at a collision were 4.2 decades off, too high in 8, which misses, and is no better than guessing one value for all (rev-vdW-DF2 was 4.0 decades off, too high in 8, and misses). About half of those references are our estimates from the dose that saturates a face, whereas the calculation is for its best site. The 12 chances that H₂ or CH₄ reacts at a collision with a metal were 1.6 decades off, too high in 12, which passes (rev-vdW-DF2 was 1.0 decades off, too high in 10, and passes). The 43 full layers' densities were 27% off, which misses. On metals the outcome was right for 42 of 43 molecules that react on heating, and 18 of 27 that leave whole, which misses. Another 5 of its slowest cases hadn't ended. No rate was checked for a precursor of Mo, Ru or Hf, on a native oxide, or for any precursor on a layer. These are calculated steps on ideal slabs, and no forecast of whether or where a film grows, even where the methods agree. A rule that we built on such steps called 22 of 50 published cases of selective deposition rightly (44%), where always saying “no selectivity” gets 25."], "members": [{"member": "amorphous Al₂O₃ with 7.2 OH per nm²", "note": "O–H* + BuCCH → O–(BuCCH·H)*. Another reaction is quicker, but mostly turns back (OH* + BuCCH → C₆H₉* + H₂O). In r²SCAN+rVV10 that rate is 10^-7.3 s⁻¹. One of the face's protons moved to, or well towards, another atom under the bound molecule. The binding includes that, and no barrier to it was searched for.", "r²SCAN+rVV10": 2.11, "rev-vdW-DF2": 2.15, "optB88-vdW": 2.03, "HSE06-D3(BJ)": 2.15, "ωB97M-V": 2.36}, {"member": "amorphous SiO₂ with 4.1 OH per nm²", "note": "O–H* + BuCCH → O–(BuCCH·H)*. In r²SCAN+rVV10 that rate is 10^-6.2 s⁻¹.", "r²SCAN+rVV10": 2.0, "rev-vdW-DF2": 1.96, "optB88-vdW": 1.76, "HSE06-D3(BJ)": 2.17, "ωB97M-V": 2.34}, {"member": "amorphous Si₃N₄ with 4.3 NH₂ and 4.3 NH per nm²", "note": "BuCCH → C₆H₉* + H*, by C–H scission, opening one of the face's Si–N bonds. In r²SCAN+rVV10 that rate is 10^-9.9 s⁻¹.", "r²SCAN+rVV10": 2.38, "rev-vdW-DF2": 2.44, "optB88-vdW": 2.31, "HSE06-D3(BJ)": 2.3, "ωB97M-V": 2.39}, {"member": "bare Cu(111)", "note": "BuCCH → C₆H₉* + H*, by C–H scission. In r²SCAN+rVV10 that rate is 10^-0.0 s⁻¹. By r²SCAN+rVV10 at 250 °C its H could return within a second, so its rate holds only if that H is carried off. Even unreacted, the molecule stays bound for over a second.", "r²SCAN+rVV10": 1.36, "rev-vdW-DF2": 1.36, "optB88-vdW": 1.43}, {"member": "bare Mo(110)", "note": "BuCCH → C₆H₉* + H*, by C–H scission. In r²SCAN+rVV10 that rate is 10^3.8 s⁻¹. By r²SCAN+rVV10 at 250 °C its H could return within a second, so its rate holds only if that H is carried off. Even unreacted, the molecule stays bound for over a second.", "r²SCAN+rVV10": 0.96, "rev-vdW-DF2": 0.93, "optB88-vdW": 0.97}, {"member": "bare Ru(0001)", "note": "BuCCH → C₆H₉* + H*, by C–H scission. In r²SCAN+rVV10 that rate is 10^4.4 s⁻¹. By r²SCAN+rVV10 at 250 °C its H could return within a second, so its rate holds only if that H is carried off. Even unreacted, the molecule stays bound for over a second.", "r²SCAN+rVV10": 0.9, "rev-vdW-DF2": 0.9, "optB88-vdW": 0.9}, {"member": "bare TiN(100)", "note": "BuCCH → C₆H₉* + H*, by C–H scission, on the face's metal atoms. In r²SCAN+rVV10 that rate is 10^-0.0 s⁻¹. By r²SCAN+rVV10 at 250 °C its H could return within a second, so its rate holds only if that H is carried off.", "r²SCAN+rVV10": 1.36, "rev-vdW-DF2": 1.65, "optB88-vdW": 1.48}, {"member": "bare W(110)", "note": "BuCCH → C₆H₉* + H*, by C–H scission. In r²SCAN+rVV10 that rate is 10^3.1 s⁻¹. By r²SCAN+rVV10 at 250 °C its H could return within a second, so its rate holds only if that H is carried off. Even unreacted, the molecule stays bound for over a second.", "r²SCAN+rVV10": 1.03, "rev-vdW-DF2": 0.96, "optB88-vdW": 0.98}, {"member": "methylated amorphous SiO₂ (a model of SiOCH), with 2.8 Si–CH₃ and 1.4 OH per nm²", "note": "O–H* + BuCCH → O–(BuCCH·H)*. In r²SCAN+rVV10 that rate is 10^-12.8 s⁻¹.", "r²SCAN+rVV10": 2.68, "rev-vdW-DF2": 2.6, "optB88-vdW": 2.37, "HSE06-D3(BJ)": 2.75, "ωB97M-V": 2.88}]}]}